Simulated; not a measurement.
{"formula": "CdZnSe2", "space_group": "P3m1", "property": "point defect", "of": {"defect": "Li on Zn's site"}, "method": {"name": "HSE06 supercell at one k-point, with the atoms held where r²SCAN+rVV10 left them after a search in PBEsol, and corrected for its size", "program": "VASP 6.6.1, with our DFT code for the band gap and the permittivities, and pydefect 0.10.1 for the correction"}, "notes": ["Charges from +1 to −1 were calculated, in a supercell of 48 atoms whose images lie 10.7 Å apart. There, at one mean-value k-point, away from Γ, VASP relaxed nine defect structures with PBEsol, and then, with r²SCAN+rVV10, the best at each charge that the defect held. A relaxation stops, often at its first step in the second functional, once it is predicted to gain under 4 meV more in the first or 8 meV in the second, and that gain is counted. One that runs out of steps may have up to 50 meV left. The size correction (after Kumagai and Oba) uses a static permittivity of 9.5 to 9.7 by axis.", "Only the nearest neighbours are listed, so longer bonds may be left out.", "A shallow level's depth isn't the hybrid's own, since the model takes its mass and permittivity from the study in r²SCAN.", "The remaining notes are on the crystal's structure and ground state.", "The gap in r²SCAN+rVV10 is typically 20 to 30% too narrow, by our tests."], "caution": "Some of these results are doubtful; see the notes after them.", "values": {"host_band_gap_eV": 1.76, "stable_charges": [0, -1], "transition_levels": [{"charges": "0/-1", "above_valence_band_eV": 0.11, "below_conduction_band_eV": 1.65, "kind": "shallow acceptor"}]}, "structure": {"cell": {"a": 4.13, "c": 6.857}, "sites": [["Cd", "1a", 0, 0, 0], ["Zn", "1b", "1/3", "2/3", 0.492], ["Se", "1a", 0, 0, 0.3836], ["Se", "1b", "1/3", "2/3", 0.8476]], "relaxed_in": "r²SCAN+rVV10", "starting_structure": "a calculated one from the Open Quantum Materials Database"}, "ground_state": {"method": "r²SCAN+rVV10", "program": "our DFT code", "energy_above_hull_meV_per_atom": 29, "magnetic_order": "none"}, "notes_on_the_results": {"notes": ["VASP then ran HSE06 on two of the defect's structures and on the perfect cell, with the atoms held. Those are the states that were stable in r²SCAN or might become so, and the hybrid hasn't tested any other charge. The valence-band top is the perfect cell's highest level, moved by r²SCAN's step from its k-point to the true top, and the gap of 1.8 eV is HSE06's by our DFT code.", "As the Fermi level rises through the gap, the defect's charge goes from 0 to −1. (0/−1) is shallow: no deeper state of its hole was found, and a hydrogen-like model with a calculated band mass of 0.74 free-electron masses binds it by roughly 0.11 eV. No positive state was found to be stable in the gap.", "Counting from the valence-band top, the study from r²SCAN+rVV10's energies, in the same gap, has (0/−1) shallow, about 0.11 eV from the valence-band top by a hydrogen-like model.", "At a charge of −1, it has 4 Se at 2.47 to 2.57 Å, where Zn had 4 Se at 2.44 to 2.50 Å.", "In HSE06 some of the charge is in a band at a charge of 0, so that state is left out.", "These further numbers aren't settled. A state at a charge of 0 isn't counted, since some of the charge is in a band. If it is counted, then by HSE06's own states, at 0 and −1, (0/−1) lies 0.12 eV above the valence-band top. The energy of so spread a hole depends on the cell. At its one k-point, the perfect crystal's highest filled level lies 0.18 eV below the valence-band top, and the hole gains up to 0.11 eV by exchange with itself.", "The remaining notes are on the crystal's structure and ground state.", "Another structure of this formula, one built by analogy in space group I-42d, lies 25 meV per atom below the crystal."], "on_the_method": {"known_error": "Only two deep acceptors' levels were checked, which were 0.06 and 0.13 eV deeper than measured."}}, "run_times": {"this_property": ["Our DFT code, r²SCAN single point, 2 runs (4 atoms): 5 s (144 k-points) and 8 s (450 k-points) on 4 vCPUs (AMD EPYC).", "Our DFT code, r²SCAN single point with band energies, 2 runs (4 atoms, 144 k-points): 7 s (bands at 4 k-points) and 10 s (bands at 82 k-points) on 4 vCPUs (AMD EPYC).", "Our DFT code, HSE06 single point (4 atoms, 196 k-points): 22 s on 16 vCPUs (Intel Xeon).", "Our DFT code, r²SCAN single point with band energies (4 atoms, 240 k-points, bands at 4 k-points): 9 s on 4 vCPUs (Intel Xeon).", "Our DFT code, r²SCAN DFPT Γ-point phonons, permittivity and Born charges with their ground state (4 atoms, 288 k-points, 648-point k-mesh for the density and further k-points of its own for the field's response): 41 s on 16 vCPUs (Intel Xeon).", "pydefect, finite-size charge corrections, 9 runs: 2 to 3 s each on 4 vCPUs, summing to 19 s.", "Its runs, timed or not, include those on the perfect crystal, and the semilocal search for the defect's structures."]}}